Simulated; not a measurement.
{"material": "amorphous Hf₅₂Zr₂₄Ta₁₅Al₉ oxide", "family": "amorphous high-κ oxides", "design": {"base": "Hf", "second": "Al", "second_percent": 9, "third": "Zr", "third_percent": 24, "fourth": "Ta", "fourth_percent": 15, "nitrogen": 0}, "nominal_atomic_percent": {"Al": 2.97, "Hf": 17.16, "O": 67.0, "Ta": 4.95, "Zr": 7.92}, "method": "The learned potential PET-MAD-S 1.6 cooled 6 melts of about 100 atoms (starting temperature 4400 to 4500 K) at 96 to 99 K/ps, with its pressure corrected to DFT's, to 45% of their starting temperature, and then to 300 K in a few ps. r²SCAN+rVV10 then relaxed each glass's atoms and volume at 0 K. Springs kept the hot anions from pairing. So fast a quench leaves more disorder than a real glass has, and the composition may really crystallise or unmix. VASP then calculated the cells in r²SCAN+rVV10 at one k-point, without spin. A cell counts as relaxed if no force is over 0.15 eV/Å. A learned potential proposes how the ions follow a strain or a field, and directions in which it slides are pinned. That can leave one cell's modulus a fifth too high. The moduli are Voigt's averages, an upper bound. Neighbours are counted within 1.32 times the cation's usual distance to its three nearest anions, and their means are over the cations. The mean bond length averages each kind of bond's median. The formation energy is from the elements' crystals and molecules, whose runs had their own cutoff and k-meshes, with no correction. The electrons' responses are plain r²SCAN's. The spectrum is of independent electrons on a finer mesh, with the empty bands raised by HSE06's shift. Tauc's line is fitted where α is 30,000 to 200,000 per cm, and no gap is given where it ends well below the cells' lowest transitions. The index is at 633 nm, from ε∞ in a finite field, with that spectrum's dispersion.", "check_against_measurements": {"summary": "Against measurements on dense films and bulk glasses of oxides and oxynitrides, this method's mean error, and its root-mean-square error in a change, were: density 1% low and 5% (45 cases); Young's modulus 18% low and 21% (29 cases); index 1% high and 3% (34 cases); dielectric constant κ 3% low and 37% (76 cases); Tauc gap 13% low and 23% (31 cases, and 1 with no value). Over amorphous materials of all sorts, they were 1% high and 2% for 50 bond lengths, and 1% high and 13% for 53 coordination numbers. No formation energy or thermal conductivity was compared.", "properties": {"density": {"bar": "met", "least_change_taken_as_resolved": "12%"}, "Young's modulus": {"bar": "missed, with an error in a change of 21% (23% among films), against a bar of 11% and 64% for predicting no change", "least_change_taken_as_resolved": "26%"}, "refractive index": {"bar": "missed, with an error in a change of 4.1% among films, against a bar of 3.5% and 19% for predicting no change", "least_change_taken_as_resolved": "7%"}, "dielectric constant κ": {"bar": "missed, with an error in a change of 37% (45% among films), against a bar of 15% and 90% for predicting no change", "least_change_taken_as_resolved": "57%"}, "Tauc gap": {"bar": "missed, with an error in a change of 23%, against a bar of 9% and 39% for predicting no change", "least_change_taken_as_resolved": "26%"}, "mean bond length": {"bar": "missed, with an error in a change of 2.7% among films, against a bar of 2% and 22% for predicting no change", "least_change_taken_as_resolved": "4%"}, "mean coordination number": {"bar": "missed, with an error in a change of 13% (15% among films), against a bar of 10% and 69% for predicting no change", "least_change_taken_as_resolved": "17%"}}}, "density_g_per_cm3": {"mean": 7.86, "standard_error": 0.056, "cells": 6}, "youngs_modulus_gpa": {"mean": 147.184, "standard_error": 9.192, "cells": 5}, "refractive_index": {"mean": 2.107, "standard_error": 0.009, "cells": 4}, "static_dielectric_constant": {"mean": 20.393, "standard_error": 0.741, "cells": 4}, "tauc_gap_ev": {"mean": 4.975, "standard_error": 0.039, "cells": 4}, "mean_coordination": {"mean": 6.161, "standard_error": 0.047, "cells": 6}, "mean_bond_length_angstrom": {"mean": 2.075, "standard_error": 0.005, "cells": 6}, "formation_energy_ev_per_atom": {"mean": -3.551, "standard_error": 0.006, "cells": 6}, "reuss_lower_bound_on_youngs_modulus_gpa": 138.223, "neighbours": {"Al": {"O": {"number": 4.444, "median_distance_angstrom": 1.802}}, "Hf": {"O": {"number": 6.417, "median_distance_angstrom": 2.107}}, "O": {"Al": {"number": 0.198, "median_distance_angstrom": 1.802}, "Hf": {"number": 1.636, "median_distance_angstrom": 2.107}, "Ta": {"number": 0.433, "median_distance_angstrom": 1.982}, "Zr": {"number": 0.767, "median_distance_angstrom": 2.132}}, "Ta": {"O": {"number": 5.833, "median_distance_angstrom": 1.982}}, "Zr": {"O": {"number": 6.458, "median_distance_angstrom": 2.132}}}, "spectrum": {"note": "Near and below the gap it includes the defect states that so fast a quench leaves.", "photon_energy_ev": [4.0, 4.5, 5.0, 5.5, 6.0, 6.5, 7.0, 7.5, 8.0], "epsilon_2": [0.0, 0.001, 0.032, 0.383, 1.299, 2.726, 4.071, 4.866, 5.237]}, "notes_on_the_results": {"remarks": ["Cell 6 gave no elastic constants. They came out unstable, which this method's noise can cause.", "HSE06's highest filled and lowest empty levels at Γ, which may be a defect's, lie 4.43, 4.88, 4.92, 4.75 eV apart in the cells. It puts the six levels on each side of the gap 1.10 eV further apart, on average, than r²SCAN does.", "Tauc's line is fitted to the cells' mean r²SCAN spectrum of independent electrons, raised by that much, where α is 30,000 to 200,000 cm⁻¹. α first reaches 10,000 cm⁻¹ at 5.20 eV and 100,000 cm⁻¹ at 5.85 eV.", "The cells' own indices are 2.111, 2.110, 2.081, 2.127, and those cells' mean density is 7.881 g/cm³."]}, "run_times": ["melt and quench on the learned potential PET-MAD-S 1.6 (with VASP's single points, to correct its pressure), 6 runs (100 to 103 atoms): 6,001 to 9,213 s each on 4 vCPUs (AMD EPYC).", "r²SCAN+rVV10 relaxation in VASP, 6 runs (100 to 103 atoms): 402 to 983 s each on 16 vCPUs (AMD EPYC, Intel Xeon).", "r²SCAN response to a field in VASP, 4 runs (100 to 103 atoms): 1,976 to 2,183 s each on 16 vCPUs (AMD EPYC).", "r²SCAN+rVV10 force constants in VASP, 4 runs (100 to 103 atoms): 605 to 872 s each on 16 vCPUs (AMD EPYC, Intel Xeon).", "r²SCAN+rVV10 elastic constants in VASP, 5 runs (100 to 103 atoms): 826 to 1,768 s each on 16 vCPUs (AMD EPYC, Intel Xeon).", "HSE06 levels in VASP, 4 runs (100 to 103 atoms): 333 to 378 s each on 16 vCPUs (AMD EPYC).", "r²SCAN optical spectrum in VASP, 4 runs (100 to 103 atoms): 604 to 858 s each on 16 vCPUs (AMD EPYC, Intel Xeon).", "r²SCAN+rVV10 elastic constants in VASP, with no result: 1,316 s on 16 vCPUs (AMD EPYC)."]}